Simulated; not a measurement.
{"formula": "VRh4Pt", "space_group": "Cmmm", "property": "plasma frequency and Fermi velocity", "method": {"name": "r²SCAN", "program": "The DFT code and BoltzTraP2 26.3.1", "known_error": "In our tests on 28 metals, its plasma frequencies missed the measured ones by 13% in the median and were mostly too high, most of all in the magnets Fe and FeSn, at 1.7 and 2.6 times the measured."}, "notes": ["BoltzTraP2 interpolated the bands from 1017 irreducible k-points. The sums over the Fermi surface are at 300 K, without spin–orbit coupling. The plasma frequency is Drude's, unscreened. All electrons are taken to have one mean free path λ, which isn't calculated. Correlations that make electrons heavier are left out."], "structure": {"cell": {"a": 3.799, "b": 11.324, "c": 3.848}, "sites": [["V", "2a", 0, 0, 0], ["Rh", "4i", 0, 0.3403, 0], ["Rh", "4j", 0, 0.167, 0.5], ["Pt", "2c", 0.5, 0, 0.5]], "relaxed_in": "r²SCAN", "starting_structure": "a calculated one from the Alexandria database"}, "values": {"plasma_frequency_eV": 5.32, "rms_fermi_velocity_1e5_m_per_s": 4.73, "resistivity_times_mean_free_path_1e-16_ohm_m2": 8.72, "lowest_plasma_frequency_eV": 4.35, "highest_plasma_frequency_eV": 6.18, "resistivity_times_mean_free_path_along_best_axis_1e-16_ohm_m2": 6.49, "resistivity_times_mean_free_path_along_worst_axis_1e-16_ohm_m2": 13.1}, "ground_state": {"method": "r²SCAN", "program": "dft", "energy_above_hull_meV_per_atom": 5, "magnetic_order": "none"}, "notes_on_the_results": {"notes": ["The plasma frequency is 6.18 eV along c, 5.28 along a and 4.35 along b, with a root mean square of 5.32. On their own k-mesh, these sums have 0.67 states per eV and atom at the Fermi level.", "The resistivity times λ is 6.49 × 10⁻¹⁶ Ω m² along c, 8.82 along a and 13.1 along b, with a harmonic mean of 8.72."]}, "run_times": {"this_property": ["r²SCAN single point with band energies, 4 runs (6 atoms, 540 k-points): from 21 s (bands at 320 k-points) to 23 s (bands at 375 k-points) on 4 vCPUs (AMD EPYC), summing to 88 s.", "r²SCAN single point with band energies (6 atoms, 540 k-points, bands at 1,017 k-points): 11 s on 16 vCPUs (AMD EPYC).", "BoltzTraP2, band interpolation and Boltzmann transport, 3 runs (6 atoms, 9 bands): from 4 s (156 irreducible k-points) to 10 s (1,017 irreducible k-points) on 4 vCPUs (AMD EPYC), summing to 19 s.", "Together these used 10 vCPU-minutes."]}}